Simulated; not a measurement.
{"formula": "Li4RaBi2", "space_group": "R-3m", "property": "relaxed structure and formation energy", "method": {"name": "r²SCAN+rVV10", "program": "our DFT code", "known_error": "On compounds with a large volume per atom in our tests, it missed measured formation enthalpies by 0.06 eV per atom and volumes by 1.7% on average."}, "notes": ["A learned potential took the relaxation's first steps, and DFT finished it. No distortion of lower symmetry was looked for, except any that an order of spins or orbitals brings, so the crystal may be unstable against one.", "The values with spin–orbit coupling rest on a further run, with no atom moved. All the others leave it out. In our tests on six compounds, our DFT code and VASP differed by 0.01 eV per atom on average in the coupling's effect on the formation energy.", "The hull is built from a list of measured and predicted phases of these elements, in the same method. Most of those were relaxed by a learned potential and then loosely by DFT, which in a few left the potential's cell as it was.", "Without spin–orbit coupling, which lowers free atoms of Tl, Pb, Bi and Po, the cohesive energy is too high.", "A label such as Li1 counts that element's sites, in the structure's order.", "The formation energy is relative to bcc Li, bcc Ra and rhombohedral Bi.", "Our list of phases has no other structure of this formula, so none was compared.", "Nearly all the compounds of Ra from which the hull is built are copies of like elements' compounds, so a missing competing phase is likelier than usual.", "Radium has no stable isotope, so this crystal is radioactive.", "Its two gaps alone don't show whether spin–orbit coupling has inverted the bands.", "Without spin–orbit coupling, the gap in r²SCAN+rVV10 of a compound of Pb, Bi or Po can be far wider than the real one, as it is in PbTe and Bi₂Te₃.", "With spin–orbit coupling a gap in r²SCAN+rVV10 is usually too narrow, unless the bands are inverted, so it needn't be nearer the real one than the gap without."], "values": {"formation_energy_eV_per_atom": -0.772, "energy_above_hull_meV_per_atom": 0, "cohesive_energy_eV_per_atom": 2.67, "band_gap_eV": 0.72, "gap_is_direct": false, "least_direct_gap_eV": 0.91, "density_g_per_cm3": 5.94, "volume_Å3_per_atom": 26.8, "magnetic_order": "none", "formation_energy_with_spin_orbit_eV_per_atom": -0.757, "band_gap_with_spin_orbit_eV": 0.18, "least_direct_gap_with_spin_orbit_eV": 0.38, "dimensions_of_bonding": 3, "is_polar": false, "nearest_neighbours_Å": {"Li–Bi": 2.84, "Ra–Bi": 3.74}, "neighbours": {"Li1": "4 Bi (1 at 2.88 and 3 at 3.10 Å), 6 Li (3 at 2.97 and 3 at 3.23 Å) and 1 Ra at 3.75 Å", "Li2": "3 Bi at 2.84 Å, 3 Li at 2.97 Å and 3 Ra at 3.98 Å [4 more Li at 3.47 to 3.79 Å]", "Ra": "6 Bi at 3.74 Å and 8 Li (2 at 3.75 and 6 at 3.98 Å)", "Bi": "7 Li (3 at 2.84, 1 at 2.88 and 3 at 3.10 Å) and 3 Ra at 3.74 Å"}, "lowest_mixture_of_other_formulas": [{"formula": "Li3Bi", "space_group": "Fm-3m", "share_of_atoms": 0.571, "formation_energy_eV_per_atom": -0.62, "structure_is_from": "the Materials Project"}, {"formula": "LiRaBi", "space_group": "P6_3/mmc", "share_of_atoms": 0.429, "formation_energy_eV_per_atom": -0.947, "structure_is_by_analogy": true}], "energy_above_that_mixture_meV_per_atom": -12}, "structure": {"cell": {"a": 4.884, "c": 27.253}, "sites": [["Li", "6c", 0, 0, 0.1377], ["Li", "6c", 0, 0, 0.4362], ["Ra", "3a", 0, 0, 0], ["Bi", "6c", 0, 0, 0.2433]], "relaxed_in": "r²SCAN+rVV10", "before_relaxation": {"source": "a guess, made by putting other elements into another crystal's structure, with its cell estimated from like compounds, by learned potentials and a fit to DFT's volumes", "space_group": "R-3m", "cell": {"a": 4.888, "c": 27.806}, "sites": [["Li", "6c", 0, 0, 0.1381], ["Li", "6c", 0, 0, 0.4395], ["Ra", "3a", 0, 0, 0], ["Bi", "6c", 0, 0, 0.2413]]}}, "notes_on_the_results": {"notes": ["The relaxed crystal is itself among the listed phases, one built by analogy with a form of Li₄BaBi₂.", "No moments survive from a start with parallel spins.", "The band gap is indirect, from Γ to the zone-boundary point k = (0, 0.5, 1). The least direct gap lies at Γ. Here k is in the reciprocal axes of the conventional cell."]}, "run_times": {"relaxation_and_ground_state": ["The learned potential PET-MAD, first guess at the structure, which DFT may not use (7 atoms): 11 s on 4 vCPUs (Intel Xeon).", "Our DFT code, r²SCAN+rVV10 single point, 3 runs (7 atoms): from 16 s (64 k-points) to 36 s (50 k-points, spin-polarised) on 4 vCPUs (Intel Xeon), summing to 73 s.", "Our DFT code, r²SCAN+rVV10 relaxation (7 atoms, 108 k-points, 6 steps): 1.7 min on 4 vCPUs (Intel Xeon).", "Our DFT code, r²SCAN+rVV10 single point with band energies (7 atoms, 196 k-points, bands at 94 k-points): 11 s on 16 vCPUs (Intel Xeon).", "Our DFT code, r²SCAN+rVV10 single point with band energies (7 atoms, 196 k-points, bands at 24 k-points): 23 s on 4 vCPUs (Intel Xeon).", "Our DFT code, r²SCAN+rVV10+SOC single point with band energies, 2 runs (7 atoms, 64 k-points): 12 s (bands at 9 k-points) and 79 s (with a search for the band edges over many further k-points) on 16 vCPUs (Intel Xeon).", "Together these used 41 vCPU-minutes."]}}